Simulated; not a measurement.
{"formula": "RbLuZnTe2S", "space_group": "Cmcm", "property": "electric field gradients and quadrupole couplings", "method": {"name": "r²SCAN+rVV10", "program": "dft", "known_error": "In our tests on 74 crystals, 83 quadrupole couplings of various elements lay typically 10% from the measured ones, and within 25% four times in five, though small ones can be far off."}, "notes": ["The gradients are for atoms at rest. Vzz is the tensor's principal value of largest size. A coupling is the size of eQVzz/h, for the isotope's tabulated quadrupole moment Q (Stone, IAEA, INDC(NDS)-0833, 2021).", "Spin–orbit coupling is left out, which can move the gradients at and beside Lu and Te. In our tests it moved some heavy elements' by next to nothing, and Bi's in Bi₂Se₃ by over half.", "The remaining notes are on the crystal's structure and ground state.", "The gap in r²SCAN+rVV10 is typically 20 to 30% too narrow, by our tests.", "With spin–orbit coupling a gap in r²SCAN+rVV10 is usually too narrow, so it needn't be nearer the real one than the gap without."], "structure": {"cell": {"a": 4.177, "b": 15.633, "c": 10.761}, "sites": [["Rb", "4c", 0, 0.2735, 0.25], ["Lu", "4a", 0, 0, 0], ["Zn", "4c", 0, 0.5388, 0.25], ["Te", "8f", 0, 0.3671, 0.5504], ["S", "4c", 0, 0.9565, 0.25]], "relaxed_in": "r²SCAN+rVV10", "starting_structure": "a calculated one from the Open Quantum Materials Database"}, "values": {"sites": {"Rb": {"Vzz_1e21_V_per_m2": 2.82, "asymmetry": 0.44, "isotope": "87Rb", "quadrupole_coupling_size_MHz": 9.1, "highest_NQR_line_MHz": 4.69}, "Lu": {"Vzz_1e21_V_per_m2": 6.11, "asymmetry": 0.77, "isotope": "175Lu", "quadrupole_coupling_size_MHz": 516, "highest_NQR_line_MHz": 103}, "Zn": {"Vzz_1e21_V_per_m2": -2.5, "asymmetry": 0.57, "Vzz_axis": "along c", "isotope": "67Zn", "quadrupole_coupling_size_MHz": 7.39, "highest_NQR_line_MHz": 2.1}, "Te": {"Vzz_1e21_V_per_m2": 20.4, "asymmetry": 0.18}, "S": {"Vzz_1e21_V_per_m2": 6.45, "asymmetry": 0.11, "isotope": "33S", "quadrupole_coupling_size_MHz": 10.8, "highest_NQR_line_MHz": 5.42}}}, "ground_state": {"method": "r²SCAN+rVV10", "program": "dft", "energy_above_hull_meV_per_atom": 38, "magnetic_order": "none"}, "run_times": {"this_property": ["r²SCAN+rVV10 single point with electric field gradients (12 atoms, 120 k-points): 43 s on 4 vCPUs (Intel Xeon)."]}}